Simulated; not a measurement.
{"series": "Responses to fields and strains: Hf0.75Zr0.25O2 with n Ba on cation sites and n anion vacancies, in a cell of 32 formula units, stress-free", "what_changes": "the number n", "about": "These values are gathered from the members' own records, and the series may have further members that aren't given here. A pair of members is compared in the methods that have both. The methods disagree on it if two put it in opposite orders, each by more than any stated margin, and it's otherwise too close to tell if one is within that margin. Signs are counted likewise. A percentage is null where the mean size is within the margin. Agreement between methods doesn't show that they're right.", "quantities": [{"quantity": "the polar phase's mean static permittivity", "methods_and_checks": ["DFT, for one domain at 0 K, from structures that the learned potential PET-MAD proposed. Each functional has its own relaxations. Against measurements, the static permittivity of stress-free cells in r²SCAN+rVV10 had errors of −31 to +145% (8 values) in HfO2 and its alloys and −11 to +27% (6 values) in ZrO2 and its alloys."], "members": [{"member": "n = 0 (Hf24Zr8O64)", "r²SCAN+rVV10": 21.9, "r²SCAN": 22.6, "PBEsol": 23.2, "LDA": 21.9, "HSE06": 21.7}, {"member": "n = 1 (Hf23Zr8BaO63)", "r²SCAN+rVV10": 22.2, "r²SCAN": 23.0, "PBEsol": 23.5, "LDA": 22.2, "HSE06": 22.2}, {"member": "n = 2 (Hf23Zr7Ba2O62)", "r²SCAN+rVV10": 22.3, "r²SCAN": 23.2, "PBEsol": 23.8, "LDA": 22.3, "HSE06": 22.8}], "agreement": {"margin": 0.2, "all methods": {"on_each_member's_sign": {"agree": 3, "disagree": 0}, "on_each_pair's_order": {"agree": 2, "disagree": 0, "too_close_to_tell": 1}}, "r²SCAN against r²SCAN+rVV10": {"on_each_member's_sign": {"agree": 3, "disagree": 0}, "on_each_pair's_order": {"agree": 2, "disagree": 0, "too_close_to_tell": 1}, "mean_difference": 0.8, "mean_absolute_difference_as_percent_of_the_mean_size": 3.6, "mean_absolute_difference_in_changes_between_members_as_percent_of_their_mean_size": 50.0}, "PBEsol against r²SCAN+rVV10": {"on_each_member's_sign": {"agree": 3, "disagree": 0}, "on_each_pair's_order": {"agree": 2, "disagree": 0, "too_close_to_tell": 1}, "mean_difference": 1.37, "mean_absolute_difference_as_percent_of_the_mean_size": 6.2, "mean_absolute_difference_in_changes_between_members_as_percent_of_their_mean_size": 50.0}, "LDA against r²SCAN+rVV10": {"on_each_member's_sign": {"agree": 3, "disagree": 0}, "on_each_pair's_order": {"agree": 2, "disagree": 0, "too_close_to_tell": 1}, "mean_difference": 0.0, "mean_absolute_difference_as_percent_of_the_mean_size": 0.0, "mean_absolute_difference_in_changes_between_members_as_percent_of_their_mean_size": 0.0}, "HSE06 against r²SCAN+rVV10": {"on_each_member's_sign": {"agree": 3, "disagree": 0}, "on_each_pair's_order": {"agree": 2, "disagree": 0, "too_close_to_tell": 1}, "mean_difference": 0.1, "mean_absolute_difference_as_percent_of_the_mean_size": 1.1, "mean_absolute_difference_in_changes_between_members_as_percent_of_their_mean_size": 175.0}}}, {"quantity": "the polar phase's e33, in C/m²", "methods_and_checks": ["DFT, for one domain at 0 K, from structures that the learned potential PET-MAD proposed. Each functional has its own relaxations. Signs are for an axis along the polarisation, as counted from the fluorite structure. This quantity wasn't checked against measurements in HfO2 or ZrO2."], "members": [{"member": "n = 0 (Hf24Zr8O64)", "r²SCAN+rVV10": -1.46, "r²SCAN": -1.32, "PBEsol": -1.39, "LDA": -1.54, "HSE06": -1.32}, {"member": "n = 1 (Hf23Zr8BaO63)", "r²SCAN+rVV10": -1.49, "r²SCAN": -1.34, "PBEsol": -1.41, "LDA": -1.62, "HSE06": -1.32}, {"member": "n = 2 (Hf23Zr7Ba2O62)", "r²SCAN": -1.38, "PBEsol": -1.48, "LDA": -1.69, "HSE06": -1.39}]}, {"quantity": "the polar phase's d33 with its plane clamped, in pm/V", "methods_and_checks": ["DFT, for one domain at 0 K, from structures that the learned potential PET-MAD proposed. Each functional has its own relaxations. Signs are for an axis along the polarisation, as counted from the fluorite structure. This quantity wasn't checked against measurements in HfO2 or ZrO2."], "members": [{"member": "n = 0 (Hf24Zr8O64)", "r²SCAN+rVV10": -3.64, "r²SCAN": -3.28, "PBEsol": -3.61, "LDA": -3.89, "HSE06": -3.21}, {"member": "n = 1 (Hf23Zr8BaO63)", "r²SCAN+rVV10": -4.04, "r²SCAN": -3.59, "PBEsol": -3.96, "LDA": -4.42, "HSE06": -3.46}, {"member": "n = 2 (Hf23Zr7Ba2O62)", "r²SCAN": -4.11, "PBEsol": -4.59, "LDA": -5.09, "HSE06": -4.09}]}, {"quantity": "the tetragonal phase's mean static permittivity", "methods_and_checks": ["DFT, for one domain at 0 K, from structures that the learned potential PET-MAD proposed. Each functional has its own relaxations. Against measurements, the static permittivity of stress-free cells in r²SCAN+rVV10 had errors of −31 to +145% (8 values) in HfO2 and its alloys and −11 to +27% (6 values) in ZrO2 and its alloys."], "members": [{"member": "n = 0 (Hf24Zr8O64)", "r²SCAN+rVV10": 68.9, "r²SCAN": 96.3, "PBEsol": 72.9, "LDA": 50.6, "HSE06": 71.1}, {"member": "n = 1 (Hf23Zr8BaO63)", "note": "In every method the tetragonal cell has distorted with the cell's own period, and only 55 to 59% of the Hf and Zr that could have eight bonds keep them. That can halve its permittivity.", "r²SCAN+rVV10": 35.2, "r²SCAN": 37.4, "PBEsol": 37.8, "LDA": 35.1, "HSE06": 36.1}, {"member": "n = 2 (Hf23Zr7Ba2O62)", "note": "In every method the tetragonal cell has distorted with the cell's own period, and only 31 to 40% of the Hf and Zr that could have eight bonds keep them. That can halve its permittivity. The tetragonal phase's ions don't respond linearly to fields of ±1 MV/cm in r²SCAN+rVV10, so its linear values may hold only for much smaller ones.", "r²SCAN+rVV10": 28.6, "r²SCAN": 29.2, "PBEsol": 29.8, "LDA": 32.2, "HSE06": 27.5}], "agreement": {"margin": 0.5, "all methods": {"on_each_member's_sign": {"agree": 3, "disagree": 0}, "on_each_pair's_order": {"agree": 3, "disagree": 0}}, "r²SCAN against r²SCAN+rVV10": {"on_each_member's_sign": {"agree": 3, "disagree": 0}, "on_each_pair's_order": {"agree": 3, "disagree": 0}, "mean_difference": 10.1, "mean_absolute_difference_as_percent_of_the_mean_size": 22.8, "mean_absolute_difference_in_changes_between_members_as_percent_of_their_mean_size": 66.5}, "PBEsol against r²SCAN+rVV10": {"on_each_member's_sign": {"agree": 3, "disagree": 0}, "on_each_pair's_order": {"agree": 3, "disagree": 0}, "mean_difference": 2.6, "mean_absolute_difference_as_percent_of_the_mean_size": 5.9, "mean_absolute_difference_in_changes_between_members_as_percent_of_their_mean_size": 6.9}, "LDA against r²SCAN+rVV10": {"on_each_member's_sign": {"agree": 3, "disagree": 0}, "on_each_pair's_order": {"agree": 3, "disagree": 0}, "mean_difference": -4.93, "mean_absolute_difference_as_percent_of_the_mean_size": 16.6, "mean_absolute_difference_in_changes_between_members_as_percent_of_their_mean_size": 54.3}, "HSE06 against r²SCAN+rVV10": {"on_each_member's_sign": {"agree": 3, "disagree": 0}, "on_each_pair's_order": {"agree": 3, "disagree": 0}, "mean_difference": 0.667, "mean_absolute_difference_as_percent_of_the_mean_size": 3.2, "mean_absolute_difference_in_changes_between_members_as_percent_of_their_mean_size": 8.2}}}, {"quantity": "the monoclinic phase's mean static permittivity", "methods_and_checks": ["DFT, for one domain at 0 K, from structures that the learned potential PET-MAD proposed. Each functional has its own relaxations. Against measurements, the static permittivity of stress-free cells in r²SCAN+rVV10 had errors of −31 to +145% (8 values) in HfO2 and its alloys and −11 to +27% (6 values) in ZrO2 and its alloys."], "members": [{"member": "n = 0 (Hf24Zr8O64)", "r²SCAN+rVV10": 17.9, "r²SCAN": 18.2, "PBEsol": 18.8, "LDA": 18.0, "HSE06": 17.5}, {"member": "n = 1 (Hf23Zr8BaO63)", "r²SCAN+rVV10": 18.2, "r²SCAN": 18.7, "PBEsol": 19.2, "LDA": 18.2, "HSE06": 18.0}, {"member": "n = 2 (Hf23Zr7Ba2O62)", "r²SCAN+rVV10": 18.3, "r²SCAN": 18.9, "PBEsol": 19.4, "LDA": 18.3, "HSE06": 18.3}], "agreement": {"margin": 0.2, "all methods": {"on_each_member's_sign": {"agree": 3, "disagree": 0}, "on_each_pair's_order": {"agree": 1, "disagree": 0, "too_close_to_tell": 2}}, "r²SCAN against r²SCAN+rVV10": {"on_each_member's_sign": {"agree": 3, "disagree": 0}, "on_each_pair's_order": {"agree": 2, "disagree": 0, "too_close_to_tell": 1}, "mean_difference": 0.467, "mean_absolute_difference_as_percent_of_the_mean_size": 2.6, "mean_absolute_difference_in_changes_between_members_as_percent_of_their_mean_size": 75.0}, "PBEsol against r²SCAN+rVV10": {"on_each_member's_sign": {"agree": 3, "disagree": 0}, "on_each_pair's_order": {"agree": 2, "disagree": 0, "too_close_to_tell": 1}, "mean_difference": 1.0, "mean_absolute_difference_as_percent_of_the_mean_size": 5.5, "mean_absolute_difference_in_changes_between_members_as_percent_of_their_mean_size": 50.0}, "LDA against r²SCAN+rVV10": {"on_each_member's_sign": {"agree": 3, "disagree": 0}, "on_each_pair's_order": {"agree": 1, "disagree": 0, "too_close_to_tell": 2}, "mean_difference": 0.0333, "mean_absolute_difference_as_percent_of_the_mean_size": 0.2, "mean_absolute_difference_in_changes_between_members_as_percent_of_their_mean_size": 25.0}, "HSE06 against r²SCAN+rVV10": {"on_each_member's_sign": {"agree": 3, "disagree": 0}, "on_each_pair's_order": {"agree": 2, "disagree": 0, "too_close_to_tell": 1}, "mean_difference": -0.2, "mean_absolute_difference_as_percent_of_the_mean_size": 1.1, "mean_absolute_difference_in_changes_between_members_as_percent_of_their_mean_size": 100.0}}}]}